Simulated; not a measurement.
{"title": "Cl* + H* → HCl(g), at the two atoms of one dimer (Si–Cl and Si–H) on Si(001)-2×1, with one C atom in the nearest like top site that isn't bonded to the site", "sort": "recombinative desorption", "process": "epitaxy on Si from the vapour, or its doping, pretreatment or contamination", "equation": "Cl* + H* → HCl(g)", "surface": "Si(001)-2×1, with one C atom in the nearest like top site that isn't bonded to the site: rows of dimers, eight to a cell. It is clean but for the reacting site. The site is the two atoms of one dimer (Si and Si), of which the first bears Cl and the second H. In the equation, * marks a group on the surface.", "series": [{"series": "recombinative desorption, as a guest atom changes (reaction: Cl* + H* → HCl(g); crystal: Si; face: (001)-2×1; cover of the other sites: none; at the two atoms of one dimer (Si–Cl and Si–H))", "what_changes": "a guest atom", "here": "with one C atom in the nearest like top site that isn't bonded to the site"}, {"series": "recombinative desorption, as the reaction changes (crystal: Si; face: (001)-2×1; cover of the other sites: none; site: the two atoms of one dimer; a guest atom: with one C atom in the nearest like top site that isn't bonded to the site)", "what_changes": "the reaction", "here": "Cl* + H* → HCl(g), at the two atoms of one dimer (Si–Cl and Si–H)"}, {"series": "recombinative desorption, as the cover of the other sites changes (reaction: Cl* + H* → HCl(g); crystal: Si; face: (001)-2×1; a guest atom: with one C atom in the nearest like top site that isn't bonded to the site; at the two atoms of one dimer (Si–Cl and Si–H))", "what_changes": "the cover of the other sites", "here": "none"}, {"series": "recombinative desorption, as the site changes (reaction: Cl* + H* → HCl(g); crystal: Si; face: (001)-2×1; cover of the other sites: none; a guest atom: with one C atom in the nearest like top site that isn't bonded to the site)", "what_changes": "the site", "here": "at the two atoms of one dimer (Si–Cl and Si–H)"}], "method": {"slab": "The slab has 7 atomic layers, and was built at the bulk's r²SCAN+rVV10 lattice constants. Its lowest two layers are held, as is the underside's ending of H. The top's reconstruction and cover were chosen, and weren't tested against others. For this record DFT relaxed all but the 64 held atoms of the slab's 146 (Si₁₁₁CH₃₃Cl), in a periodic cell of 15.37 by 15.37 Å at 90° (2.36 nm²) that is 25 Å high.", "dft": "Plane-wave PAW DFT in our DFT code, with a cutoff of 510 eV (around which the plane waves fade out), the single k-point (0.25, 0.25), Gaussian smearing of 0.02 eV and a dipole correction. Each gas is one molecule in a box, at the same cutoff. Structures were converged on r²SCAN+rVV10's own forces, to 0.03 eV/Å unless a doubt says otherwise, by our optimiser, in which a learned potential only chooses the next point. Each energy is then a single point with a search for lower electronic states, magnetic ones included. The values in HSE06-D3(BJ), rev-vdW-DF2 and RPBE are such single points on r²SCAN+rVV10's structures, and not those methods' own minima or saddles. RPBE has no dispersion term, so can put a state that dispersion binds, as it does a large adsorbed molecule, far too high.", "search": "Paths were searched with the potential PET-MAD (PET-MAD-S 1.6, learned from r²SCAN without spin), with D3(BJ) added. From 3 choices of reacting atoms it relaxed 96 poses with the bonds half made, tried to climb from 6 of them to saddles, and drove the bonds from 10 other starts, and found 10 paths, repeats included. 2 of the lowest paths were then tried in DFT. The record gives one that runs downhill from the gas if there is one, and otherwise the lowest, preferring those without side reactions. A lower path, or another reaction altogether, may exist.", "zero_point_terms": "They are harmonic, from the vibrations of 8 atoms at and around the reacting bonds, with all the others held. Each is for r²SCAN+rVV10's own states, and needn't suit a method whose value is between others."}, "known_errors": ["This sort of step missed our check against measurements. Against 6 measured barriers to the desorption of H₂ from Si, Ge and diamond, and of HCl and HBr from Ge, with zero-point terms added and the lowest of our mechanisms for each, r²SCAN+rVV10 was off by 0.33 eV on average (15% of their mean size), and too high in 4. On the same structures the error was 0.34 eV (15%) in HSE06-D3(BJ), 0.43 eV (19%) in rev-vdW-DF2, 0.49 eV (21%) in RPBE. Of 8 differences over 0.3 eV between those cases, r²SCAN+rVV10 had the right sign in 8, and was off by 0.63 eV (39%) on average. Most of the references rest on desorption peaks with an assumed prefactor, and are uncertain by about 15%. The largest misses, on diamond, are each for one mechanism. ", "In 94 random steps of this kind, a second search with two to four times the tries found a path more than 0.1 eV lower, or one with no barrier, in 6, where barriers averaged 1.0 eV. Six slower ones hadn't ended, and neither search can find a mechanism that wasn't among its routes.", "On our structures, mostly of non-metals, VASP's single points repeated 133 of r²SCAN+rVV10's barriers to 0.008 eV on average (1% of their mean size), and 159 reaction energies to 0.012 eV (1%). A finer k-mesh moved such values by under 0.01 eV on average (under 1%), and by 0.17 eV at most.", "Energies are electronic ones, extrapolated to no smearing, with no zero-point, thermal or entropy terms and no spin–orbit coupling. They hold for this slab and coverage, and the slab's size wasn't varied for this case."], "reacting_bonds": {"site_and_mechanism": "the two groups join and leave", "bonds_to_form": ["Cl146–H145"], "bonds_to_break": ["Si12–H145"], "bonds_free_to_break_or_stay": ["Si11–Cl146"]}, "outcome": "No saddle was found. The atoms were dragged into the product's bonding, and fell out of it when they were let go. So as far as it was followed, the step needs only the rise to the products apart. The rest of the way to the gas wasn't calculated.", "values": [{"quantity": "rise with no saddle", "definition": "The energy of the products apart less that of the surface before the step. r²SCAN+rVV10 found no saddle on the way. The other methods didn't test for one.", "eV": {"r²SCAN+rVV10": 2.94, "HSE06-D3(BJ)": 2.86, "rev-vdW-DF2": 2.68, "RPBE": 2.37}, "agreement": "The slab's 3 methods with dispersion span 0.26 eV, or 9% of r²SCAN+rVV10's value.", "zero_point_term_to_add_eV": {"r²SCAN+rVV10": -0.08}}, {"quantity": "reaction energy", "definition": "The energy of the products apart less that of the surface before the step. It's negative where the step releases energy. The surface after is the lowest of 3 relaxed forms.", "eV": {"r²SCAN+rVV10": 2.94, "HSE06-D3(BJ)": 2.86, "rev-vdW-DF2": 2.68, "RPBE": 2.37}, "agreement": "The slab's 3 methods with dispersion agree on the sign, and span 0.26 eV, or 9% of r²SCAN+rVV10's value. RPBE, without dispersion, has the same sign as r²SCAN+rVV10.", "zero_point_term_to_add_eV": {"r²SCAN+rVV10": -0.08}}], "notes": ["HSE06-D3(BJ)'s values are less sure, since the program warned of the surface before the step and the surface after the step (dispersion reference change)."], "states": {"about": "All of these are r²SCAN+rVV10's, unless a key names another method. An atom's number is its place in the cell, and a bonded neighbour is any atom within about 1.3 times the sum of the covalent radii, which at a saddle can be a mere contact. Energies count from the surface before the step, with any arriving gas far away. Stiff vibrations are the harmonic ones above 1300 cm⁻¹, of the atoms around the reacting bonds alone. Bader's charges are left out where their basins were doubtful, and on a slab with covalent bonds between like atoms, where their signs can mislead. Löwdin's are on another scale, and are too positive by the electrons that their orbitals miss, as their mean shows. A slab's gap and edges are those of the whole thin slab at its k-points, surface states and underside included, so they aren't the material's own. Those points omit Γ, so they can overstate even the slab's gap, and serve only to compare states. Where a molecule has no bound empty level, its LUMO is a state of its box. The dipole is the whole cell's, and is positive where its positive end is on top.", "in_order": [{"state": "the surface before the step", "is": "a minimum", "energy_eV": 0.0, "lengths_Å": {"Cl146–H145": 3.73, "Si12–H145": 1.49, "Si11–Cl146": 2.08}, "stiff_vibrations_per_cm": [2176], "bonded_neighbours_Å": {"Si11": "Cl146 2.08, Si27 2.40, Si12 2.41, Si23 2.41", "Si12": "H145 1.49, Si24 2.35, Si28 2.36, Si11 2.41", "H145": "Si12 1.49", "Cl146": "Si11 2.08"}, "loewdin_charges_e": {"Si11": 0.36, "Si12": 0.16, "H145": -0.03, "Cl146": -0.23, "mean of all atoms": 0.04}, "gap_eV": {"r²SCAN+rVV10": 0.64, "HSE06-D3(BJ)": 1.02}, "band_edges_from_the_vacuum_eV": {"r²SCAN+rVV10": {"highest_filled": -5.35, "lowest_empty": -4.71}, "HSE06-D3(BJ)": {"highest_filled": -5.52, "lowest_empty": -4.5}}, "dipole_e_Å": -0.32}, {"state": "the path's start", "is": "a minimum", "energy_eV": 0.0, "lengths_Å": {"Cl146–H145": 3.73, "Si12–H145": 1.49, "Si11–Cl146": 2.08}}, {"state": "the path's end", "is": "no minimum, but the point to which the atoms were dragged", "energy_eV": 2.81, "lengths_Å": {"Cl146–H145": 1.28, "Si12–H145": 3.43, "Si11–Cl146": 4.16}}, {"state": "the surface after the step", "is": "a minimum", "bonded_neighbours_Å": {"Si11": "Si12 2.33, Si27 2.38, Si23 2.38", "Si12": "Si11 2.33, Si24 2.37, Si28 2.39"}, "loewdin_charges_e": {"Si11": 0.22, "Si12": -0.13, "mean of all atoms": 0.04}, "gap_eV": {"r²SCAN+rVV10": 0.55, "HSE06-D3(BJ)": 0.94}, "band_edges_from_the_vacuum_eV": {"r²SCAN+rVV10": {"highest_filled": -5.27, "lowest_empty": -4.72}, "HSE06-D3(BJ)": {"highest_filled": -5.44, "lowest_empty": -4.5}}, "dipole_e_Å": -0.26}, {"state": "the leaving gas", "is": "a molecule of HCl", "lengths_Å": {"Cl146–H145": 1.28}, "stiff_vibrations_per_cm": [2973], "bonded_neighbours_Å": {"H145": "Cl146 1.28", "Cl146": "H145 1.28"}, "loewdin_charges_e": {"H145": 0.28, "Cl146": -0.19, "mean of all atoms": 0.05}, "homo_lumo_gap_eV": {"r²SCAN+rVV10": 7.77, "HSE06-D3(BJ)": 8.29}}]}, "structures": {"about": "Positions in Å of the reacting groups and the atoms that hold them, with the vacuum along +z. The slab is periodic in its plane, so two bonded atoms may be printed a cell apart. The minima and saddles are r²SCAN+rVV10's.", "the path's start": "Si11 8.35 7.58 14.97; Si12 10.75 7.68 15.02; Si23 7.88 5.54 13.76; Si24 11.38 5.81 13.74; Si27 7.80 9.61 13.81; Si28 11.42 9.57 13.77; H145 11.30 7.66 16.40; Cl146 7.60 7.58 16.91", "the surface after the step": "Si11 8.68 7.58 14.58; Si12 10.91 7.68 15.28; Si23 7.88 5.49 13.77; Si24 11.36 5.89 13.80; Si27 7.80 9.65 13.81; Si28 11.42 9.50 13.81"}, "run_times": ["relaxations with the learned potential PET-MAD and D3(BJ) (146 atoms): 92 s on 8 vCPUs (AMD EPYC).", "r²SCAN+rVV10 relaxation in our DFT code, with the learned potential PET-MAD choosing the steps, 7 runs (144 to 146 atoms): 47 to 231 s each on 16 vCPUs (AMD EPYC, Intel Xeon).", "r²SCAN+rVV10 single point in our DFT code, with a search for lower electronic states, 10 runs (144 to 146 atoms): 114 to 344 s each on 16 vCPUs (AMD EPYC, Intel Xeon).", "search for the step's paths with the learned potential PET-MAD and D3(BJ) (146 atoms): 1,100 s on 16 vCPUs (Intel Xeon).", "r²SCAN+rVV10 search for saddles and their ends in our DFT code, with the learned potential PET-MAD choosing the steps (146 atoms): 7,864 s on 16 vCPUs (AMD EPYC).", "r²SCAN+rVV10 relaxation of a molecule in our DFT code, with the learned potential PET-MAD choosing the steps (2 atoms): 19 s on 8 vCPUs (AMD EPYC).", "r²SCAN+rVV10 single point of a molecule in our DFT code, with a search for lower electronic states (2 atoms): 22 s on 8 vCPUs (AMD EPYC).", "rev-vdW-DF2 single point of a molecule in our DFT code, with a search for lower electronic states (2 atoms): 20 s on 8 vCPUs (Intel Xeon).", "RPBE single point of a molecule in our DFT code, with a search for lower electronic states (2 atoms): 12 s on 8 vCPUs (Intel Xeon).", "HSE06-D3(BJ) single point of a molecule in our DFT code, with a search for lower electronic states (2 atoms): 16 s on 8 vCPUs (AMD EPYC).", "rev-vdW-DF2 single point in our DFT code, with a search for lower electronic states, 2 runs (144 to 146 atoms): 96 to 97 s each on 16 vCPUs (AMD EPYC).", "RPBE single point in our DFT code, with a search for lower electronic states, 2 runs (144 to 146 atoms): 70 to 97 s each on 16 vCPUs (AMD EPYC, Intel Xeon).", "HSE06-D3(BJ) single point in our DFT code, with a search for lower electronic states, 2 runs (144 to 146 atoms): 18 to 19 s each on one H200.", "r²SCAN+rVV10 force constants by finite differences in our DFT code, 2 runs (144 to 146 atoms): 488 to 695 s each on 16 vCPUs (AMD EPYC).", "r²SCAN+rVV10 force constants by finite differences in our DFT code (2 atoms): 41 s on 8 vCPUs (Intel Xeon)."]}